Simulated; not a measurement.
{"property": "hyperfine couplings of a paramagnetic defect, as ESR and ENDOR would see them", "host": "silicon", "formula": "Si", "defect": "Al on a site of Si next to S on a site of Si", "symbol": "Al_Si–S_Si", "charge": 0, "spin_S": "1/2", "method": "Every coupling is calculated by DFT, and not measured, in the plane-wave PAW program VASP 6.6.1 (a patched build), with the tensors as in Szász, Hornos, Marsman and Gali (Phys. Rev. B 88, 075202). Each is under its method's name: the screened hybrid HSE06; DD-PBE0, an unscreened hybrid with a share of 1/ε∞ = 0.089 of exact exchange (with ε∞ from HSE06 in our DFT code); the meta-GGA r²SCAN; or the GGA PBEsol. With less exact exchange a trapped carrier tends to spread further. The cell has 216 sites, on r²SCAN's lattice from our DFT code, with the Γ point alone, a cutoff of 280 eV and the PAW files Al_GW, S_GW and Si_GW. The starting structure and the spin came from an earlier search over sites, shapes and spins, in r²SCAN and HSE06 in our DFT code. HSE06 relaxed it at that spin, aiming at forces under 0.05 eV/Å. Each method was then made self-consistent at that one structure and spin, from HSE06's orbitals. To show the one k-point's error, which is probably smaller in the hybrids, PBEsol was also run on a 2×2×2 Monkhorst–Pack mesh. It leaves out the frozen core's polarisation at Al, S and Si. The calculation is scalar-relativistic, with no spin–orbit coupling, and so has no g shift and no orbital term. It has no vibrations either. Nuclear spins, moments and abundances are from EasySpin's table, after Stone (IAEA INDC(NDS)-0658 and 0650).", "lab_check": "For nuclei other than transition-metal guests' own, the method passed its check against 73 measured couplings of 45 centres: HSE06's median error in a coupling's size was 7%, with 65 within 30%. DD-PBE0's was 7%, r²SCAN's 10% and PBEsol's 19%. HSE06's median error in 16 measured quadrupole couplings' sizes was 8%, and 58 of 71 centres had the point group of their source's model. Signs weren't checked, and many of the measured values were read from abstracts or from others' tables. Another 8 measured centres have no finished calculation.", "known_error": "In tests in HSE06 on a few centres, the largest coupling of the atom with the most spin changed by up to 7% in a cell twice as large (5 centres, in SiC, AlN, Si₃N₄ and HfO₂), by up to 3% with a higher cutoff and finer grids (9 centres), and by under 1% when relaxed further (10). In the first two of those tests, weaker couplings changed by up to 11% and 6%. All of those were at the Γ point. For five more centres in smaller cells of InGaZnO₄, In₂O₃ and ZnO, three of them at a mean-value point, the higher cutoff and finer grids changed none by over 4%. In narrower gaps the spin reaches further, and the errors are larger: for Se⁺ in Si, in PBEsol, 512 sites on a mesh changed the nearest Si's coupling by about 20%, and a weaker one by over a factor of two. Each PAW file was tested on a few small radicals or free ions, against all-electron X2C in PySCF in the same functional, with the coupling's operator by our own code. Each isotope below has VASP's error in a for the worst test with s-like spin, and for the worst with pure p or d spin, whose a comes from polarisation alone, where there was such a test. Those errors are percentages of the all-electron HSE06 value, and a positive one lies on the side away from zero. With p or d spin, much of r²SCAN's and PBEsol's difference from HSE06 in a is this error in the core's treatment, so b and the atoms' spins compare the functionals more fairly. The field gradients weren't tested in that way. Quadrupole couplings of B, Zn, Ga, Ge and In may be somewhat off. Searching 61 defects again, with three times the random moves, found a lower state at 7 of their 183 stable charges (4%).", "definitions": "Couplings are for H = S·A·I, with the state's whole spin S, and include the sign of the isotope's magnetic moment. The isotropic part a is the contact term. The axial part b is half of the dipolar principal value of largest size, so an axial tensor has a + 2b along its axis and a − b across it. At g = 2, 28.0 MHz splits a line by 1 mT. Vzz is the electric field gradient's principal value of largest size, and η is |Vxx − Vyy|/|Vzz|. In the methods other than HSE06, b and Vzz are from the principal values whose axes lie nearest to HSE06's. An atom's spin is the net spin, in electrons, of all the space that is nearer to it than to any other atom, so a vacancy's is shared among its neighbours. The parts by angular momentum are those within its PAW sphere, which misses much of a diffuse orbital and can take in some of a neighbour's. Places are in Å from the defect's middle. They and the axes are in the Cartesian frame of the primitive cell below. A small v is a vacancy.", "notes": ["The quadrupole coupling of Al may be somewhat too small, through its PAW file."], "structure_in_HSE06": {"in_words": "One S lies on a 4-fold site of Si, with 3 Si at 2.30 to 2.76 Å and 1 Al at 2.43 Å. One Al lies on a 4-fold site of Si, with 3 Si at 2.41 to 2.42 Å and 1 S at 2.43 Å. Those two atoms are 2.43 Å apart.", "atoms_as_element_x_y_z_spin": ["S 0.68 -0.68 -0.75 0.06", "Al -0.68 0.68 0.75 0.01", "Si 2.03 0.71 -1.99 0.04", "Si -0.72 -2.02 -2.00 0.04", "Si -2.07 2.07 -0.63 0.00", "Si -2.04 -0.74 2.17 0.00", "Si 0.75 2.04 2.16 0.00", "Si 2.21 -2.19 0.98 0.37"]}, "spin_on_all_atoms_by_element": {"HSE06": {"Al": 0.01, "S": 0.06, "Si": 0.92}, "DD-PBE0": {"Al": 0.02, "S": 0.06, "Si": 0.93}, "r²SCAN": {"Al": 0.01, "S": 0.06, "Si": 0.93}, "PBEsol": {"Al": 0.02, "S": 0.05, "Si": 0.93}, "PBEsol on the mesh": {"Al": 0.02, "S": 0.06, "Si": 0.92}}, "isotopes": {"³³S": {"I": "3/2", "γ/2π_MHz/T": 3.272, "Q_barn": -0.0678, "natural_abundance_percent": 0.76, "tests_on_radicals": {"with s-like spin": {"all_electron_a_in_HSE06_MHz": 230, "VASP's_error_percent": {"HSE06": 1, "r²SCAN": -3, "PBEsol": 3}}, "with pure p spin": {"all_electron_a_in_HSE06_MHz": 34.3, "VASP's_error_percent": {"HSE06": -1, "r²SCAN": -18, "PBEsol": 18}}, "VASP's_error_in_b_in_HSE06_percent": 0}}, "²⁷Al": {"I": "5/2", "γ/2π_MHz/T": 11.103, "Q_barn": 0.1466, "natural_abundance_percent": 100.0, "tests_on_radicals": {"with s-like spin": {"all_electron_a_in_HSE06_MHz": 640, "VASP's_error_percent": {"HSE06": -1, "r²SCAN": -5, "PBEsol": 0}}, "with pure p spin": {"all_electron_a_in_HSE06_MHz": -118, "VASP's_error_percent": {"HSE06": 4, "r²SCAN": 11, "PBEsol": -4}}, "VASP's_error_in_b_in_HSE06_percent": 0}}, "²⁹Si": {"I": "1/2", "γ/2π_MHz/T": -8.465, "natural_abundance_percent": 4.6832, "tests_on_radicals": {"with s-like spin": {"all_electron_a_in_HSE06_MHz": -416, "VASP's_error_percent": {"HSE06": 1, "r²SCAN": -5, "PBEsol": 2}}, "with pure p spin": {"all_electron_a_in_HSE06_MHz": -145, "VASP's_error_percent": {"HSE06": 3, "r²SCAN": -15, "PBEsol": 8}}, "VASP's_error_in_b_in_HSE06_percent": -1}}}, "about_the_shells": "No symmetry was imposed on the runs. The approximate point group has those of the crystal's operations that keep the nearby atoms within 0.07 Å (0.2 Å in a flexible network, if its bonds match), and the main spins and their couplings within 15%, in HSE06 or on a mesh if one was run. Spins and tensors are averaged over it, since the supercell and its k-point often have less symmetry than the defect. Where they split like nuclei by more than that, the group found is too low. A shell is the nuclei of one element that lie about as far from the defect's middle and whose principal values match within about 5% of the largest, by symmetry or by chance. Its values are their mean, and its place, neighbours and axis are those of one of them. Only the defect's own atoms, those with the most spin and the most strongly coupled are given, and none that lies nearly as close to the defect's image in the next cell. The values are for one frozen structure, whose spin can be gathered on fewer atoms than ESR finds. A real centre that hops or tunnels between like distortions shows their average, and one on another of the host's sites may differ.", "approximate_point_group": "Cs", "shells": [{"nucleus": "³³S", "count": 1, "role": "the defect's own", "place_Å": "0.68 -0.68 -0.75", "from_the_nearest_atom_with_the_most_spin_Å": 2.76, "neighbours": "2 Si at 2.30 Å and 1 Al at 2.43 Å", "spin_on_each_atom": {"HSE06": 0.063, "DD-PBE0": 0.058, "r²SCAN": 0.059, "PBEsol": 0.053, "PBEsol on the mesh": 0.059}, "spin_in_its_sphere_in_HSE06": {"s": 0.031, "p": 0.008, "d": 0.003}, "isotropic_a_MHz": {"HSE06": 174, "DD-PBE0": 165, "r²SCAN": 170, "PBEsol": 150, "PBEsol on the mesh": 154}, "axial_b_MHz": {"HSE06": 2.27, "DD-PBE0": 2.01, "r²SCAN": 2.27, "PBEsol": 1.57, "PBEsol on the mesh": 2.03}, "principal_values_in_HSE06_MHz": [178, 172, 171], "axis_of_b_in_HSE06": "0.71 -0.71 -0.03", "quadrupole_coupling_eQVzz/h_MHz": {"HSE06": 12.9, "DD-PBE0": 12.2, "r²SCAN": 12.4, "PBEsol": 11.2, "PBEsol on the mesh": 11.3}, "η_in_HSE06": 0.83}, {"nucleus": "²⁷Al", "count": 1, "role": "the defect's own", "place_Å": "-0.68 0.68 0.75", "from_the_nearest_atom_with_the_most_spin_Å": 4.07, "neighbours": "3 Si at 2.41 to 2.42 Å and 1 S at 2.43 Å", "spin_on_each_atom": {"HSE06": 0.014, "DD-PBE0": 0.016, "r²SCAN": 0.014, "PBEsol": 0.018, "PBEsol on the mesh": 0.017}, "spin_in_its_sphere_in_HSE06": {"p": 0.002}, "isotropic_a_MHz": {"HSE06": 0.32, "DD-PBE0": 0.7, "r²SCAN": 2.5, "PBEsol": 2.03, "PBEsol on the mesh": 2.23}, "axial_b_MHz": {"HSE06": 1.02, "DD-PBE0": 1.22, "r²SCAN": 1.02, "PBEsol": 1.39, "PBEsol on the mesh": 1.29}, "principal_values_in_HSE06_MHz": [2.35, -0.84, -0.56], "axis_of_b_in_HSE06": "-0.54 0.54 0.64", "quadrupole_coupling_eQVzz/h_MHz": {"HSE06": 18.3, "DD-PBE0": 17.9, "r²SCAN": 17.8, "PBEsol": 17.2, "PBEsol on the mesh": 16.7}, "η_in_HSE06": 0.06}, {"nucleus": "²⁹Si", "count": 1, "role": "the one with the most spin in HSE06", "place_Å": "2.21 -2.19 0.98", "neighbours": "3 Si at 2.32 Å", "spin_on_each_atom": {"HSE06": 0.369, "DD-PBE0": 0.316, "r²SCAN": 0.357, "PBEsol": 0.244, "PBEsol on the mesh": 0.264}, "spin_in_its_sphere_in_HSE06": {"s": 0.019, "p": 0.132}, "isotropic_a_MHz": {"HSE06": -147, "DD-PBE0": -108, "r²SCAN": -167, "PBEsol": -77.2, "PBEsol on the mesh": -90.7}, "axial_b_MHz": {"HSE06": -41.5, "DD-PBE0": -36.2, "r²SCAN": -40.8, "PBEsol": -28.2, "PBEsol on the mesh": -30.5}, "principal_values_in_HSE06_MHz": [-230, -106, -106], "axis_of_b_in_HSE06": "0.58 -0.58 0.58"}, {"nucleus": "²⁹Si", "count": 2, "place_Å": "2.06 -4.78 3.54", "from_the_nearest_atom_with_the_most_spin_Å": 3.65, "neighbours": "4 Si at 2.35 to 2.36 Å", "spin_on_each_atom": {"HSE06": 0.028, "DD-PBE0": 0.026, "r²SCAN": 0.025, "PBEsol": 0.024, "PBEsol on the mesh": 0.024}, "spin_in_its_sphere_in_HSE06": {"s": 0.004, "p": 0.004, "d": 0.002}, "isotropic_a_MHz": {"HSE06": -34.2, "DD-PBE0": -30.0, "r²SCAN": -32.3, "PBEsol": -24.7, "PBEsol on the mesh": -22.6}, "axial_b_MHz": {"HSE06": -2.05, "DD-PBE0": -1.82, "r²SCAN": -2.03, "PBEsol": -1.52, "PBEsol on the mesh": -1.48}, "principal_values_in_HSE06_MHz": [-38.3, -33.3, -31.1], "axis_of_b_in_HSE06": "0.86 -0.34 0.39"}, {"nucleus": "²⁹Si", "count": 2, "place_Å": "0.69 -6.14 4.90", "from_the_nearest_atom_with_the_most_spin_Å": 5.77, "neighbours": "4 Si at 2.35 to 2.36 Å", "spin_on_each_atom": {"HSE06": 0.018, "DD-PBE0": 0.017, "r²SCAN": 0.018, "PBEsol": 0.015, "PBEsol on the mesh": 0.017}, "spin_in_its_sphere_in_HSE06": {"s": 0.003, "p": 0.005}, "isotropic_a_MHz": {"HSE06": -31.5, "DD-PBE0": -30.4, "r²SCAN": -30.7, "PBEsol": -29.4, "PBEsol on the mesh": -27.2}, "axial_b_MHz": {"HSE06": -1.64, "DD-PBE0": -1.47, "r²SCAN": -1.59, "PBEsol": -1.19, "PBEsol on the mesh": -1.43}, "principal_values_in_HSE06_MHz": [-34.8, -30.2, -29.6], "axis_of_b_in_HSE06": "0.70 0.51 -0.50"}, {"nucleus": "²⁹Si", "count": 1, "place_Å": "6.14 -6.14 -0.56", "from_the_nearest_atom_with_the_most_spin_Å": 5.78, "neighbours": "4 Si at 2.35 to 2.36 Å", "spin_on_each_atom": {"HSE06": 0.015, "DD-PBE0": 0.014, "r²SCAN": 0.015, "PBEsol": 0.013, "PBEsol on the mesh": 0.013}, "spin_in_its_sphere_in_HSE06": {"s": 0.003, "p": 0.004}, "isotropic_a_MHz": {"HSE06": -28.0, "DD-PBE0": -27.7, "r²SCAN": -27.6, "PBEsol": -27.8, "PBEsol on the mesh": -25.7}, "axial_b_MHz": {"HSE06": -1.39, "DD-PBE0": -1.26, "r²SCAN": -1.35, "PBEsol": -1.04, "PBEsol on the mesh": -1.18}, "principal_values_in_HSE06_MHz": [-30.8, -26.7, -26.4], "axis_of_b_in_HSE06": "-0.55 0.55 0.63"}, {"nucleus": "²⁹Si", "count": 1, "place_Å": "4.79 -4.78 0.81", "from_the_nearest_atom_with_the_most_spin_Å": 3.66, "neighbours": "4 Si at 2.35 to 2.36 Å", "spin_on_each_atom": {"HSE06": 0.021, "DD-PBE0": 0.019, "r²SCAN": 0.018, "PBEsol": 0.018, "PBEsol on the mesh": 0.018}, "spin_in_its_sphere_in_HSE06": {"s": 0.002, "p": 0.002, "d": 0.002}, "isotropic_a_MHz": {"HSE06": -21.5, "DD-PBE0": -18.1, "r²SCAN": -19.8, "PBEsol": -14.0, "PBEsol on the mesh": -12.5}, "axial_b_MHz": {"HSE06": -1.35, "DD-PBE0": -1.16, "r²SCAN": -1.3, "PBEsol": -0.93, "PBEsol on the mesh": -0.89}, "principal_values_in_HSE06_MHz": [-24.2, -21.0, -19.3], "axis_of_b_in_HSE06": "0.35 -0.35 0.87"}, {"nucleus": "²⁹Si", "count": 2, "place_Å": "2.03 0.71 -1.99", "from_the_nearest_atom_with_the_most_spin_Å": 4.16, "neighbours": "1 S at 2.30 Å and 3 Si at 2.34 to 2.38 Å", "spin_on_each_atom": {"HSE06": 0.041, "DD-PBE0": 0.045, "r²SCAN": 0.044, "PBEsol": 0.046, "PBEsol on the mesh": 0.045}, "spin_in_its_sphere_in_HSE06": {"s": 0.001, "p": 0.011, "d": 0.001}, "isotropic_a_MHz": {"PBEsol": -4.72, "PBEsol on the mesh": -7.84}, "axial_b_MHz": {"HSE06": -3.85, "DD-PBE0": -4.3, "r²SCAN": -4.21, "PBEsol": -4.34, "PBEsol on the mesh": -4.43}, "principal_values_in_HSE06_MHz": [-11.6, -0.07, 0.0], "axis_of_b_in_HSE06": "0.65 0.58 -0.50"}], "agreement_between_methods": {"about": "Each is against HSE06. The overlap is 1 − Σ|s − s′|/Σ(|s| + |s′|) over all atoms, and is 1 where their spins are the same. The counts and the mean are over the shells above that have a principal value of 5 MHz or more in HSE06, and the mean is of the changes' sizes, in the principal value whose axis lies nearest to that of HSE06's largest.", "DD-PBE0": {"overlap_of_the_atoms'_spins": 0.93, "shells_with_the_same_sign_of_a": "7 of 7", "same_strongest_shell": true, "mean_change_in_the_largest_principal_value_percent": 10}, "r²SCAN": {"overlap_of_the_atoms'_spins": 0.96, "shells_with_the_same_sign_of_a": "7 of 7", "same_strongest_shell": true, "mean_change_in_the_largest_principal_value_percent": 9}, "PBEsol": {"overlap_of_the_atoms'_spins": 0.84, "shells_with_the_same_sign_of_a": "7 of 7", "same_strongest_shell": false, "mean_change_in_the_largest_principal_value_percent": 21}}, "host_crystal": {"space_group": "Fd-3m", "primitive_cell_Å": ["0.0000 2.7221 -2.7221", "-2.7221 -2.7221 0.0000", "0.0000 2.7221 2.7221"], "supercell_matrix": [[-3, -6, -3], [-3, 0, 3], [-3, 0, -3]], "nearest_image_Å": 16.3}, "run_times": ["a rough start in PBEsol or PBEsol+U, an HSE06 relaxation, and the couplings in HSE06 and then in the three other methods, and in PBEsol on a mesh, in VASP (216 atoms): 4,724 s on 32 vCPUs (AMD EPYC)."]}